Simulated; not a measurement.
{"formula": "Fr4HfPo4", "space_group": "I-42m", "property": "electric field gradients and quadrupole couplings", "method": {"name": "r²SCAN+rVV10", "program": "dft", "known_error": "In our tests on 74 crystals, 83 quadrupole couplings of various elements lay typically 10% from the measured ones, and within 25% four times in five, though small ones can be far off."}, "notes": ["The gradients are for atoms at rest. Vzz is the tensor's principal value of largest size. A coupling is the size of eQVzz/h, for the isotope's tabulated quadrupole moment Q (Stone, IAEA, INDC(NDS)-0833, 2021).", "Spin–orbit coupling is left out, which can move the gradients at and beside Hf and Po. In our tests it moved some heavy elements' by next to nothing, and Bi's in Bi₂Se₃ by over half.", "We haven't compared a gradient at Fr and Po with measurement, so the known error doesn't cover it.", "The remaining notes are on the crystal's structure and ground state.", "Nearly all the compounds of Fr and Po from which the hull is built are copies of like elements' compounds, so a missing competing phase is likelier than usual.", "Without spin–orbit coupling, the gap in r²SCAN+rVV10 of a compound of Pb, Bi or Po can be far wider than the real one, as it is in PbTe and Bi₂Te₃.", "With spin–orbit coupling a gap in r²SCAN+rVV10 is usually too narrow, so it needn't be nearer the real one than the gap without."], "values": {"sites": {"Fr": {"Vzz_1e21_V_per_m2": 9.43, "asymmetry": 0.07}, "Hf": {"Vzz_1e21_V_per_m2": -0.65, "asymmetry": 0.0, "Vzz_axis": "along c", "isotope": "177Hf", "quadrupole_coupling_size_MHz": 53.1, "highest_NQR_line_MHz": 11.4}, "Po": {"Vzz_1e21_V_per_m2": 4.88, "asymmetry": 0.04}}}, "structure": {"cell": {"a": 7.912, "c": 15.771}, "sites": [["Fr", "8i", 0.1968, 0.1968, 0.3572], ["Hf", "2a", 0, 0, 0], ["Po", "8i", 0.2029, 0.2029, 0.1044]], "relaxed_in": "r²SCAN+rVV10", "starting_structure": "a guess, made by putting other elements into another crystal's structure, with its cell estimated from like compounds, by learned potentials and a fit to DFT's volumes"}, "ground_state": {"method": "r²SCAN+rVV10", "program": "dft", "energy_above_hull_meV_per_atom": 0, "magnetic_order": "none"}, "run_times": {"this_property": ["r²SCAN+rVV10 single point with electric field gradients (9 atoms, 75 k-points): 96 s on 4 vCPUs (Intel Xeon)."]}}